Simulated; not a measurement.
{"formula": "Mn4Co3Ru", "space_group": "Pmmm", "property": "Bader charges", "method": {"name": "r²SCAN, with Bader's analysis of the density", "program": "our DFT code", "known_error": "In our tests on over 100 crystals, our DFT code's and VASP's mean charges of an element differed by 0.01 e in the median, and by about 0.3 e at most, in perchlorates, where our DFT code's match a calculation with all the electrons."}, "notes": ["Sites are numbered by element in the order of the structure's list, and are given only where an element's atoms differ by 0.05 e or more.", "A Bader charge is not an oxidation state: in a salt it's usually smaller, and in an alloy it also counts how the atoms share the space.", "Our own script averages the atoms' charges, and gives any maximum of the density on a bond between two like atoms of a non-metal or metalloid to those atoms.", "Electrons between the atoms, as in an electride, count as an atom's unless the density has a maximum there.", "The remaining notes are on the crystal's structure and ground state.", "r²SCAN puts the magnetic metals Cr, Fe and Co too low in energy beside many of their compounds, so one that has been made can seem unstable, most of all where that element is among its competing phases.", "r²SCAN can give a metal moments that are too large, or that the real one lacks, and can choose the wrong order.", "r²SCAN's large moments on Mn made several metals' volumes over 5% too large in our tests."], "structure": {"cell": {"a": 2.869, "b": 4.099, "c": 8.173}, "sites": [["Mn", "1a", 0, 0, 0], ["Mn", "1c", 0, 0, 0.5], ["Mn", "2r", 0, 0.5, 0.2412], ["Co", "1f", 0.5, 0.5, 0], ["Co", "2s", 0.5, 0, 0.2484], ["Ru", "1h", 0.5, 0.5, 0.5]], "relaxed_in": "r²SCAN", "starting_structure": "a calculated one from the Alexandria database"}, "values": {"mean_charges_e": {"Mn": 0.52, "Co": -0.43, "Ru": -0.78}, "charges_of_unlike_sites_e": {"Mn1": 0.48, "Mn2": 0.57, "Mn3": 0.51, "Co1": -0.49, "Co2": -0.41}, "mean_basin_volumes_Å3": {"Mn": 10.5, "Co": 12.6, "Ru": 16.2}}, "ground_state": {"method": "r²SCAN", "program": "our DFT code", "energy_above_hull_meV_per_atom": 88, "magnetic_order": "ferromagnetic"}, "run_times": {"this_property": ["Our DFT code, r²SCAN single point with Bader charges (8 atoms, 900 k-points, spin-polarised): 39 s on 16 vCPUs (AMD EPYC)."]}}